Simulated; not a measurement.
{"formula": "BiTe2", "space_group": "C2/m", "property": "lattice thermal conductivity", "of": {"temperature_K": 600}, "method": {"name": "the phonons' Boltzmann equation by relaxation times, with three-phonon and isotope scattering, and wave-like tunnelling between branches, on forces from r²SCAN+rVV10", "program": "The DFT code and phono3py 4.13, with our own scripts for the force constants", "known_error": "In our tests near 300 K, some in PBEsol, crystals that were too anharmonic for this method or had imaginary modes came out at 0.3 to 4 times the measured value."}, "notes": ["An element's sites are numbered in the order in which the structure lists them.", "Wavevectors q are in the reciprocal axes of the conventional cell.", "The vibrations are calculated without spin–orbit coupling, which can shift them with such heavy atoms.", "The remaining notes are on the crystal's structure and ground state.", "Without spin–orbit coupling, the gap in r²SCAN+rVV10 of a compound of Pb, Bi or Po can be far wider than the real one, as it is in PbTe and Bi₂Te₃.", "With spin–orbit coupling a gap in r²SCAN+rVV10 is usually too narrow, so it needn't be nearer the real one than the gap without."], "caution": "Some of these results are doubtful; see the notes after them.", "values": {"conductivity_W_per_m_K": null}, "structure": {"cell": {"a": 18.362, "b": 4.422, "c": 13.193, "beta": 128.14}, "sites": [["Bi", "4i", 0.1164, 0, 0.4045], ["Bi", "4i", 0.1969, 0, 0.0854], ["Te", "4i", 0.1542, 0, 0.8325], ["Te", "4i", 0.2954, 0, 0.6616], ["Te", "4i", 0.4082, 0, 0.4494], ["Te", "4i", 0.4624, 0, 0.0645]], "relaxed_in": "r²SCAN+rVV10", "starting_structure": "a guess, made by putting other elements into another crystal's structure, and relaxing or resizing it with learned potentials"}, "ground_state": {"method": "r²SCAN+rVV10", "program": "dft", "energy_above_hull_meV_per_atom": 47, "magnetic_order": "none"}, "notes_on_the_results": {"notes": ["The conductivity isn't settled, since the fitted force constants give imaginary phonons, among them one of 6i cm⁻¹ at the zone-boundary point q = (1, 0, 0) (in the Brillouin zone of C2/m), moving the atoms mostly along b, with 60% of its kinetic energy on Bi (49% on Bi1 and 10% on Bi2) and 40% on Te (19% on Te3 and 13% on Te2), which may be the fit's error or a real instability.", "With the imaginary modes simply left out, phono3py gives 0.43 W/(m K) at 600 K, as a mean over directions, with principal values from 0.15 to 0.73. That is by relaxation times and tunnelling, and without four-phonon scattering. It may be far off, and counts as no value. In our test in DFT, five real crystals with modes of up to 110i cm⁻¹ came out at 0.3 to 1.9 times their measured conductivities.", "In its harmonic spectrum, by frozen waves, a mode at Γ or on the zone's boundary is too soft, beside the calculation's noise, to be sure of its frequency or that it's real.", "The remaining notes are on the crystal's structure and ground state.", "Learned potentials relaxed some other structures of this formula and put them higher, and DFT didn't calculate them, so one may still be lower."]}, "run_times": {"this_property": ["Drawing of randomly displaced supercells: 1 s on 4 vCPUs (Intel Xeon).", "r²SCAN+rVV10 single point, 122 runs: from 11 s (48 atoms, 4 k-points) to 65 s (48 atoms, 2×2×2 k-mesh) on 16 vCPUs, summing to 43 min.", "r²SCAN DFPT permittivity and Born charges with their ground state (12 atoms, 96 k-points, 384-point k-mesh for the density and further k-points of its own for the field's response): 6.2 min on 16 vCPUs (AMD EPYC).", "phono3py, harmonic phonons, after a fit of force constants to given forces (12 atoms, 850 q-points): 58 s on 16 vCPUs (Intel Xeon).", "phono3py, phonon Boltzmann transport by relaxation times with three-phonon scattering, after a fit of force constants to given forces (12 atoms, 850 q-points): 3.8 min on 16 vCPUs (Intel Xeon).", "Together these used 14 vCPU-hours."]}}